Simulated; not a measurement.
{"formula": "Ca2MgIr4Ge3", "space_group": "P-4m2", "property": "surface energy and work function", "of": {"face": "(1 0 1)", "terminations": ["2 Ca, with IrGe at 0.96 Å beneath it as cut", "MgIr, with IrGe at 0.52 Å beneath it as cut"]}, "method": {"name": "r²SCAN on a slab", "program": "dft", "known_error": "In our r²SCAN tests, work functions were 0.2 eV too low on average and up to 0.7 (37 faces of 16 crystals), and five elements' mean surface energies within 21% of measurement; compounds' are untested."}, "notes": ["The surface stress is rough: in our test on one face of a metal, it went from 0.8 to 1.9 N/m with the mesh and the thickness.", "The slab's two sides differ, so its energy and stress are their means, and any pair of numbers is in the order of the terminations.", "The slab is bare and stoichiometric. A learned potential (PET-OMat) chose its cut and starting positions, from which r²SCAN relaxed it, with its middle held. A reconstruction may have been missed, and no other thickness was tried.", "The values leave out spin–orbit coupling."], "structure": {"cell": {"a": 4.146, "c": 10.544}, "sites": [["Ca", "2g", 0, 0.5, 0.2555], ["Mg", "1a", 0, 0, 0], ["Ir", "1c", 0.5, 0.5, 0.5], ["Ir", "1d", 0, 0, 0.5], ["Ir", "2g", 0, 0.5, 0.8576], ["Ge", "1b", 0.5, 0.5, 0], ["Ge", "2g", 0, 0.5, 0.6261]], "relaxed_in": "r²SCAN", "starting_structure": "a calculated one from the Alexandria database", "slab": {"atoms": 30, "thickness_A": 11.6, "surface_cell": {"a": 4.15, "b": 11.33, "gamma": 90.0}}}, "values": {"mean_surface_energy_J_per_m2": 1.4, "work_function_eV": [2.43, 4.16], "mean_tensile_surface_stress_averaged_over_directions_N_per_m": 1.1, "outer_atoms_move_out_from_slab_middle_A": [{"Ca": {"least": -0.32, "greatest": -0.19}}, {"Mg": 0.17, "Ir": -0.34}]}, "ground_state": {"method": "r²SCAN", "program": "dft", "energy_above_hull_meV_per_atom": 0, "magnetic_order": "none"}, "notes_on_the_results": {"notes": ["The cut breaks 17.0 Ca–Ir (3.17 to 3.31 Å), 10.6 Ca–Ge (3.19 to 3.40 Å), 6.4 Ca–Mg (3.40 Å), 6.4 Ir–Ge (2.46 to 2.56 Å), 4.3 Ir–Ir (2.93 Å), 4.3 Mg–Ge (2.93 Å) and 2.1 Mg–Ir (2.56 Å) bonds per nm², for the two new faces together.", "Another cut of this face gives 1.39 J/m², as the mean of its two sides."]}, "run_times": {"this_property": ["The learned potential PET-OMat, first guess at the structure, which DFT may not use (10 atoms): 9 s on 4 vCPUs (AMD EPYC).", "The learned potential PET-OMat, screening and relaxations of candidate slabs, 4 runs (at most 112 atoms): from 31 s (1 face) to 4.1 min (13 faces) on 16 vCPUs (AMD EPYC), summing to 7.1 min.", "r²SCAN relaxation in a fixed cell, 4 runs (cell with vacuum): from 18 s (10 atoms, 81 k-points, 4 steps) to 3.1 min (30 atoms, 36 k-points, 5 steps) on 16 vCPUs (Intel Xeon), summing to 7.9 min.", "r²SCAN single point (10 atoms, 196 k-points, cell with vacuum): 90 s on 4 vCPUs (Intel Xeon).", "r²SCAN single point, 6 runs: from 21 s (10 atoms, 1,372 k-points) to 2.7 min (30 atoms, 84 k-points, cell with vacuum) on 16 vCPUs (Intel Xeon), summing to 8.6 min.", "Together these used 6.4 vCPU-hours.", "These runs were for 4 cuts of its faces together."]}}